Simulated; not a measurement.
{"formula": "RbLiAg2Te2", "space_group": "C2/m", "property": "spin–orbit splittings at the band edges", "method": {"name": "r²SCAN with spin–orbit coupling", "program": "dft", "known_error": "In our tests on 11 semiconductors with no atom heavier than tellurium, r²SCAN's split-off energies were typically 5% under the measured ones (in Carrier and Wei, arXiv:cond-mat/0403409), while its gaps are usually too narrow, and its spin splittings have had only one test against measurement (Sakano et al., arXiv:1205.3005)."}, "notes": ["The bands, and so the gap, were made self-consistent with spin–orbit coupling, with no atom moved.", "The crystal has an inversion, which with time reversal keeps every level twofold, so no band's spins are split.", "Coordinates of k are in the reciprocal axes of the conventional cell.", "The remaining notes are on the crystal's structure and ground state.", "r²SCAN+rVV10 puts Cu's and Ag's filled d levels too high, so such a compound's gap is typically 0.6 to 1.1 eV too narrow, and can close."], "values": {"r²SCAN_gap_without_the_coupling_eV": 0.85, "r²SCAN_gap_with_the_coupling_eV": 0.83, "valence_top_at": "near k = (0.53, 0, −0.31)", "conduction_bottom_at": "Γ", "valence_spin_splitting_meV": 0, "valence_spin_splitting_coefficient_α_eV_Å": 0, "conduction_spin_splitting_meV": 0, "conduction_spin_splitting_coefficient_α_eV_Å": 0}, "structure": {"cell": {"a": 17.419, "b": 4.536, "c": 9.253, "beta": 113.21}, "sites": [["Rb", "4i", 0.1373, 0, 0.0382], ["Li", "4i", 0.3161, 0, 0.5396], ["Ag", "4i", 0.052, 0, 0.4072], ["Ag", "4i", 0.4153, 0, 0.3724], ["Te", "4i", 0.2014, 0, 0.6829], ["Te", "4i", 0.4765, 0, 0.7801]], "relaxed_in": "r²SCAN+rVV10", "starting_structure": "a calculated one, made by putting other elements into a structure from the Materials Project or the Crystallography Open Database and relaxing it with the learned potential PET-OMat"}, "ground_state": {"method": "r²SCAN+rVV10", "program": "dft", "energy_above_hull_meV_per_atom": 11, "magnetic_order": "none"}, "notes_on_the_results": {"notes": ["Without the coupling, neither edge is a threefold level that lies clear of the other bands, so no split-off energy is given."]}, "run_times": {"this_property": ["r²SCAN single point, 2 runs (12 atoms): 11 s (36 k-points) and 21 s (108 k-points) on 4 vCPUs (Intel Xeon).", "r²SCAN single point with band energies (12 atoms, 80 k-points, bands at 113 k-points): 14 s on 16 vCPUs (Intel Xeon).", "r²SCAN single point with band energies (12 atoms, 80 k-points, bands at 22 k-points): 29 s on 4 vCPUs (Intel Xeon).", "r²SCAN+SOC single point with band energies (12 atoms, 48 k-points, with a search for the band edges over many further k-points): 23 s on 16 vCPUs (Intel Xeon).", "Together these used 14 vCPU-minutes."]}}